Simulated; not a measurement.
{"formula": "MgHg2CdTe4", "space_group": "I-42m", "property": "shifts of the vibrations at Γ with pressure", "method": {"name": "harmonic modes at Γ, from force constants by displacements in r²SCAN+rVV10, in cells with 2% less and more volume, with the shape and atoms relaxed", "program": "The DFT code, with our own scripts for the modes and their slopes", "known_error": "In our tests on 14 insulators without moments, half of 62 measured slopes, all under 10 cm⁻¹ per GPa, were met within 0.4, and nine in ten within 1.1."}, "notes": ["A Grüneisen parameter is −d ln ν/d ln V, and a slope is that times the frequency over the bulk modulus, both at zero pressure and 0 K.", "Under 50 cm⁻¹ neither a Grüneisen parameter nor a slope counts as a value, since a small error in the forces can change them much.", "In our tests, two codes' Grüneisen parameters differed by up to 0.15 for lines above 170 cm⁻¹, and mostly by up to 0.4 for those from 90 to 150, and none under 90 was compared. For a line near 90 cm⁻¹ that pressure softens fast, they were −5.9 and −4.4.", "Polar modes are taken at their transverse frequencies.", "The values leave out spin–orbit coupling.", "The remaining notes are on the crystal's structure and ground state.", "The ground state's two gaps alone don't show whether spin–orbit coupling has inverted the bands.", "Without spin–orbit coupling, a narrow gap in r²SCAN+rVV10 of a compound of Sb, Te, Hg or Tl can be too wide as well as too narrow.", "With spin–orbit coupling a gap in r²SCAN+rVV10 is usually too narrow, unless the bands are inverted, so it needn't be nearer the real one than the gap without."], "structure": {"cell": {"a": 6.513, "c": 12.954}, "sites": [["Mg", "2a", 0, 0, 0], ["Hg", "4d", 0, 0.5, 0.25], ["Cd", "2b", 0, 0, 0.5], ["Te", "8i", 0.2475, 0.2475, 0.1231]], "relaxed_in": "r²SCAN+rVV10", "starting_structure": "a calculated one from the Alexandria database"}, "values": {"highest_mode_slope_cm-1_per_GPa": 10.4, "highest_mode_gruneisen_parameter": 1.75, "least_gruneisen_parameter_of_modes_from_50_cm-1": -1.4, "modes": [{"frequency_cm-1": 21, "symmetry": "B1", "allowed_in": "Raman", "gruneisen_parameter": null, "slope_cm-1_per_GPa": null, "kinetic_energy_and_motion": "Hg 82%, Te 18%"}, {"frequency_cm-1": 23, "symmetry": "E", "allowed_in": "Raman and infrared", "gruneisen_parameter": null, "slope_cm-1_per_GPa": null, "kinetic_energy_and_motion": "Te 38%, Hg 35%, Cd 24%"}, {"frequency_cm-1": 40, "symmetry": "E", "allowed_in": "Raman and infrared", "gruneisen_parameter": null, "slope_cm-1_per_GPa": null, "kinetic_energy_and_motion": "Hg 63%, Te 30%"}, {"frequency_cm-1": 51, "symmetry": "B2", "allowed_in": "Raman and infrared", "gruneisen_parameter": -1.4, "slope_cm-1_per_GPa": -1.7, "kinetic_energy_and_motion": "Te 49%, Cd 42%"}, {"frequency_cm-1": 102, "symmetry": "B2", "allowed_in": "Raman and infrared", "gruneisen_parameter": 1.7, "slope_cm-1_per_GPa": 4.2, "kinetic_energy_and_motion": "Hg 60%, Te 36%"}, {"frequency_cm-1": 109, "symmetry": "E", "allowed_in": "Raman and infrared", "gruneisen_parameter": 1.4, "slope_cm-1_per_GPa": 3.8, "kinetic_energy_and_motion": "Te 40%, Hg 36%, Cd 22%"}, {"frequency_cm-1": 121, "symmetry": "A2", "allowed_in": "neither Raman nor infrared", "gruneisen_parameter": 1.6, "slope_cm-1_per_GPa": 4.7, "kinetic_energy_and_motion": "Te 100%"}, {"frequency_cm-1": 121, "symmetry": "A1", "allowed_in": "Raman", "gruneisen_parameter": 1.4, "slope_cm-1_per_GPa": 4.0, "kinetic_energy_and_motion": "Te 100%"}, {"frequency_cm-1": 121, "symmetry": "E", "allowed_in": "Raman and infrared", "gruneisen_parameter": 1.9, "slope_cm-1_per_GPa": 5.6, "kinetic_energy_and_motion": "Te 73%, Hg 26%"}, {"frequency_cm-1": 128, "symmetry": "A1", "allowed_in": "Raman", "gruneisen_parameter": 1.4, "slope_cm-1_per_GPa": 4.4, "kinetic_energy_and_motion": "Te 100%"}, {"frequency_cm-1": 141, "symmetry": "B1", "allowed_in": "Raman", "gruneisen_parameter": 1.8, "slope_cm-1_per_GPa": 6.1, "kinetic_energy_and_motion": "Te 82%, Hg 18%"}, {"frequency_cm-1": 144, "symmetry": "B2", "allowed_in": "Raman and infrared", "gruneisen_parameter": 1.6, "slope_cm-1_per_GPa": 5.6, "kinetic_energy_and_motion": "Te 54%, Cd 45%; stretches Cd–Te"}, {"frequency_cm-1": 146, "symmetry": "E", "allowed_in": "Raman and infrared", "gruneisen_parameter": 1.9, "slope_cm-1_per_GPa": 6.7, "kinetic_energy_and_motion": "Te 59%, Cd 39%; stretches Cd–Te"}, {"frequency_cm-1": 248, "symmetry": "E", "allowed_in": "Raman and infrared", "gruneisen_parameter": 1.83, "slope_cm-1_per_GPa": 10.9, "kinetic_energy_and_motion": "Mg 88%; stretches Mg–Te"}, {"frequency_cm-1": 250, "symmetry": "B2", "allowed_in": "Raman and infrared", "gruneisen_parameter": 1.75, "slope_cm-1_per_GPa": 10.4, "kinetic_energy_and_motion": "Mg 87%; stretches Mg–Te"}], "bulk_modulus_GPa": 42, "percent_change_of_axes_for_1_percent_of_volume": {"a": 0.33, "c": 0.35}}, "ground_state": {"method": "r²SCAN+rVV10", "program": "dft", "energy_above_hull_meV_per_atom": 11, "magnetic_order": "none"}, "notes_on_the_results": {"notes": ["A separate calculation of its harmonic spectrum, by frozen waves, found no imaginary mode at its own wavevectors."]}, "run_times": {"this_property": ["r²SCAN+rVV10 relaxation in a fixed cell, 5 runs (8 atoms, 147 k-points): from 8 s (1 step) to 12 s (3 steps) on 16 vCPUs (AMD EPYC), summing to 50 s.", "r²SCAN+rVV10 finite-difference Γ-point phonons with their ground state, 4 runs (8 atoms): from 77 s (147 k-points) to 4.7 min (600 k-points) on 16 vCPUs (AMD EPYC), summing to 15 min.", "Together these used 4.1 vCPU-hours."]}}